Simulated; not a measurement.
{"material": "amorphous SiO₂/largely crystalline HfO₂ with an oxide layer of 50% Mo and 50% Tm", "family": "dipole layers between amorphous silica and largely crystalline hafnia", "design": {"dopant": "Mo", "codopant": "Tm", "share": 50}, "added_cations_1e14_per_cm2": {"Mo": 3.63, "Tm": 3.63}, "method": "Learned potentials made this structure. NEP89 quenched the two films, and PET-MAD relaxed them, and then, with every mass set to 25 u, melted the middle of the stack at 5000 K, held it at 3200 K for 4.5 ps, cooled it to 1400 K in 9 ps and then to 100 K, and relaxed it. r²SCAN in our DFT code at 500 eV (PAW, Γ point, dipole correction) then relaxed it for up to 12 steps, towards 0.12 eV/Å. Atoms tagged 0 stayed where the potentials put them, and those tagged 2 moved as one body. The undoped stacks' and crystalline oxides' values were calculated beforehand in our DFT code, with the same PAW files. A threshold shift is the vacuum step of a blank, which is the same stack with a layer of HfO₂, less this stack's. The learned potential is poor for open 4f shells, so it melted Lu in place of Tm, and only the DFT relaxation tells the two apart. There Tm is trivalent, with its 4f electrons held in the core, so their levels are left out of the gap.", "check_against_measurements": "This method missed its check: for six elements, differences between mean shifts were 0.32 V off, where 0.25 was allowed and predicting no change gives 0.44. That supports a large change's direction, and not its size. The other quantities are unchecked. No measured shift was compared for Mo. No measured shift was compared for Tm.", "limits": "There is no silicon channel, gate metal or fixed charge, and the layer was put at the interface by hand. The potentials have no explicit long-range electrostatics. PET-MAD's energies favour large dipoles more than r²SCAN's do, so it probably exaggerates differences between layers. The slab's free faces can set its gap. The melt's height is fixed by an assumed volume for each oxide, which the added thickness mostly repeats.", "note": "This is one small glass. Its step scatters from glass to glass by 0.6 to 1.2 V, depending on the layer, so only the mean of many is a prediction. A state's shares are as our DFT code divides it among the atoms, and another division would give other shares.", "caution": "Some of these results are doubtful; see the notes after them.", "zero_of_the_shifts": "The blank only adds HfO₂ to HfO₂, which should shift nothing, yet its vacuum step lies 0.26 ± 0.05 V from that of the stack with no layer, for an unknown cause. So the zero of these shifts is unsure by about that much, and those from the blank were mostly more negative than the measured ones. This layer's mean shift is negative from the blank and positive from the stack with no layer, so the calculation doesn't show which way it moves a threshold.", "threshold_shift_of_all_cells_V": {"mean": -0.023, "standard_error": 0.073, "cells": 126, "mean_from_the_stack_with_no_layer": 0.239}, "r2SCAN": {"vacuum_step_hafnia_less_silica_eV": -2.058, "slab_gap_eV": 2.264, "highest_filled_state_shares": {"O": 0.95, "Si": 0.02, "Hf": 0.01, "Tm": 0.02, "Mo": 0.0}, "lowest_empty_state_shares": {"O": 0.36, "Si": 0.01, "Hf": 0.03, "Tm": 0.0, "Mo": 0.59}, "threshold_shift_V": 0.383, "largest_force_left_eV_per_angstrom": 0.115, "dopants": {"Mo": {"effective_coordination_number": 4.16, "oxygen_bond_angstrom": 1.804, "share_of_its_oxygens_on_Si": 0.11, "share_of_its_oxygens_on_Hf": 0.56}, "Tm": {"effective_coordination_number": 5.44, "oxygen_bond_angstrom": 2.193, "share_of_its_oxygens_on_Si": 0.24, "share_of_its_oxygens_on_Hf": 0.57}}, "Si_O_Si_bridges": 45, "oxygens_on_one_Si": 6, "O_O_bonds": 0}, "structure_from_the_learned_potentials": {"cell_angstrom": [10.5, 10.5, 30.0], "elements": "O O O Si O O O Si Si Si O O O O Si O O O O O O O O O O Si Si O O O Si Si O Si O O Si O O O Si Si Si O Si O O Si O O O O O O O O Si O Si O O Si Si O Si O Si Si O Si O O O Hf O O Hf O O Hf O O O Hf O O Hf Hf Hf O O Hf Hf O O O Hf Hf O O O O O O O Hf O Hf Hf Hf O O O O O O O Hf O O Hf O O Hf O Hf O O O Hf Hf O Hf O O O O O O O O Hf Hf O O O O Tm O Tm Mo O O O O O Mo O O O O O O O O Mo Tm Tm O Mo", "tags": "10011101101011011000001010011010111000100000101001110010001011000011011122122111111212222111221121222212211112121222111122112111111121211222212111111111111111111111111111", "positions_angstrom": [[6.953, 9.888, 16.792], [8.244, 7.063, 5.136], [1.873, 1.411, 6.956], [2.349, 4.404, 13.657], [2.988, 5.523, 12.532], [2.504, 6.284, 10.115], [1.326, 9.439, 7.225], [6.481, 6.498, 10.481], [9.966, 2.694, 9.576], [7.905, 9.722, 8.432], [1.714, 0.574, 17.275], [9.821, 8.393, 6.414], [7.543, 6.643, 11.716], [2.113, 3.075, 12.802], [4.308, 3.884, 6.345], [2.176, 0.836, 11.554], [5.849, 3.097, 10.104], [9.495, 9.501, 8.761], [7.973, 9.884, 5.221], [5.726, 4.216, 5.621], [7.394, 2.097, 5.489], [3.8, 10.243, 7.45], [10.418, 6.606, 11.791], [7.485, 3.846, 7.538], [7.288, 5.834, 9.248], [7.238, 3.66, 5.925], [0.405, 1.994, 6.705], [0.854, 2.844, 10.404], [7.842, 3.025, 12.035], [1.698, 5.361, 7.692], [5.856, 9.394, 10.627], [2.68, 9.256, 8.072], [3.415, 3.889, 10.404], [2.862, 9.968, 11.0], [9.086, 1.582, 10.383], [7.784, 0.582, 7.551], [1.443, 4.853, 6.161], [3.001, 4.612, 5.65], [5.494, 3.922, 12.686], [8.394, 4.509, 5.146], [8.338, 4.94, 8.396], [3.43, 1.327, 7.345], [1.965, 6.646, 8.631], [0.536, 7.417, 8.688], [6.584, 0.26, 12.95], [4.382, 4.26, 7.949], [9.293, 4.166, 9.447], [0.031, 8.687, 7.817], [7.431, 8.528, 7.393], [2.186, 9.662, 9.558], [4.433, 10.12, 10.562], [6.288, 9.363, 12.208], [0.649, 3.451, 6.068], [0.347, 5.81, 5.358], [7.006, 10.08, 9.716], [4.195, 2.248, 6.258], [9.213, 5.822, 5.673], [9.158, 5.789, 7.3], [6.226, 2.931, 11.704], [9.852, 1.128, 5.825], [5.093, 5.76, 10.857], [1.277, 2.137, 11.812], [8.248, 0.815, 5.997], [3.086, 7.684, 8.012], [8.273, 8.459, 5.978], [10.147, 2.132, 8.1], [3.54, 5.381, 10.981], [4.435, 3.294, 9.297], [3.798, 1.894, 8.817], [8.869, 1.754, 11.989], [2.648, 8.803, 12.053], [5.866, 7.912, 10.028], [9.193, 1.045, 22.588], [5.269, 9.882, 23.289], [10.101, 10.082, 15.819], [3.995, 2.739, 24.486], [5.468, 6.202, 22.976], [4.328, 10.249, 19.158], [9.531, 7.937, 22.125], [0.525, 3.873, 19.42], [1.121, 6.666, 20.88], [8.509, 4.066, 17.127], [9.204, 0.188, 18.113], [2.889, 7.765, 24.232], [6.125, 2.476, 15.92], [1.101, 4.415, 22.793], [5.362, 2.669, 22.946], [7.823, 1.002, 24.124], [0.431, 6.411, 22.776], [9.146, 8.946, 11.43], [4.78, 6.202, 20.628], [2.94, 9.386, 17.941], [2.649, 4.418, 24.095], [3.45, 9.72, 24.681], [8.942, 3.944, 22.31], [7.321, 6.57, 21.918], [0.03, 2.613, 23.053], [9.208, 1.312, 19.938], [6.068, 8.15, 23.778], [6.917, 5.99, 24.473], [3.855, 4.322, 22.45], [6.383, 4.388, 22.569], [10.408, 2.287, 15.786], [8.783, 9.523, 24.086], [1.194, 8.36, 23.323], [6.731, 3.474, 17.822], [10.376, 2.21, 18.464], [0.326, 8.162, 15.813], [7.816, 4.835, 20.864], [8.044, 7.624, 23.647], [6.061, 0.251, 14.495], [9.191, 2.672, 24.606], [10.357, 10.022, 20.539], [1.518, 2.748, 24.658], [1.619, 6.174, 24.537], [1.173, 0.756, 23.118], [7.242, 5.366, 19.004], [7.732, 9.026, 18.489], [10.32, 8.09, 13.816], [2.425, 8.95, 19.96], [10.28, 9.852, 22.524], [3.922, 7.792, 22.574], [5.67, 6.475, 14.555], [4.114, 4.285, 20.37], [6.206, 0.059, 24.864], [4.332, 8.226, 20.345], [9.216, 7.758, 18.915], [0.076, 2.495, 20.932], [5.452, 9.55, 21.298], [0.549, 8.204, 19.821], [9.028, 5.862, 18.021], [6.185, 8.13, 19.264], [7.955, 4.316, 23.971], [3.868, 7.682, 18.208], [6.486, 0.941, 22.559], [9.576, 5.199, 19.985], [2.391, 3.954, 19.71], [6.716, 2.755, 24.454], [9.347, 6.048, 23.983], [3.872, 0.943, 22.61], [4.074, 6.03, 24.495], [5.72, 0.752, 20.148], [2.748, 1.138, 24.257], [5.135, 2.583, 20.823], [8.171, 0.58, 12.866], [8.094, 5.106, 14.571], [6.169, 5.04, 16.516], [1.717, 7.342, 13.107], [1.057, 8.46, 17.816], [5.53, 6.362, 18.08], [9.094, 7.574, 12.376], [5.8, 1.407, 12.138], [7.911, 7.846, 14.138], [0.341, 4.92, 17.696], [9.646, 6.558, 16.143], [2.079, 7.927, 15.157], [5.815, 0.66, 16.305], [4.994, 4.243, 18.598], [7.786, 2.846, 19.812], [10.354, 1.92, 12.619], [6.075, 1.452, 18.118], [3.331, 4.158, 14.874], [7.577, 10.464, 19.965], [1.007, 5.162, 14.138], [7.35, 7.261, 17.003], [0.034, 0.943, 16.908], [10.074, 4.448, 15.555], [5.347, 4.189, 14.704], [4.204, 0.032, 16.515], [7.289, 6.569, 15.194]]}, "structure_after_r2SCAN": {"cell_angstrom": [10.5, 10.5, 30.0], "elements": "O O O Si O O O Si Si Si O O O O Si O O O O O O O O O O Si Si O O O Si Si O Si O O Si O O O Si Si Si O Si O O Si O O O O O O O O Si O Si O O Si Si O Si O Si Si O Si O O O Hf O O Hf O O Hf O O O Hf O O Hf Hf Hf O O Hf Hf O O O Hf Hf O O O O O O O Hf O Hf Hf Hf O O O O O O O Hf O O Hf O O Hf O Hf O O O Hf Hf O Hf O O O O O O O O Hf Hf O O O O Tm O Tm Mo O O O O O Mo O O O O O O O O Mo Tm Tm O Mo", "tags": "10011101101011011000001010011010111000100000101001110010001011000011011122122111111212222111221121222212211112121222111122112111111121211222212111111111111111111111111111", "positions_angstrom": [[6.894, 9.917, 16.78], [8.244, 7.063, 5.136], [1.873, 1.411, 6.956], [2.326, 4.392, 13.641], [2.965, 5.511, 12.522], [2.493, 6.276, 10.116], [1.326, 9.439, 7.225], [6.473, 6.511, 10.47], [9.96, 2.691, 9.572], [7.905, 9.722, 8.432], [1.668, 0.679, 17.413], [9.821, 8.393, 6.414], [7.524, 6.665, 11.718], [2.107, 3.059, 12.792], [4.308, 3.884, 6.345], [2.161, 0.809, 11.579], [5.861, 3.11, 10.074], [9.495, 9.501, 8.761], [7.973, 9.884, 5.221], [5.726, 4.216, 5.621], [7.394, 2.097, 5.489], [3.8, 10.243, 7.45], [10.386, 6.63, 11.782], [7.485, 3.846, 7.538], [7.291, 5.836, 9.255], [7.238, 3.66, 5.925], [0.405, 1.994, 6.705], [0.853, 2.818, 10.399], [7.834, 3.05, 12.028], [1.698, 5.361, 7.692], [5.858, 9.407, 10.625], [2.68, 9.256, 8.072], [3.421, 3.886, 10.401], [2.856, 9.954, 11.004], [9.07, 1.591, 10.388], [7.784, 0.582, 7.551], [1.443, 4.853, 6.161], [3.001, 4.612, 5.65], [5.466, 3.939, 12.634], [8.394, 4.509, 5.146], [8.338, 4.94, 8.396], [3.43, 1.327, 7.345], [1.965, 6.646, 8.631], [0.536, 7.417, 8.688], [6.565, 0.29, 12.946], [4.382, 4.26, 7.949], [9.298, 4.168, 9.446], [0.031, 8.687, 7.817], [7.431, 8.528, 7.393], [2.188, 9.664, 9.558], [4.428, 10.119, 10.582], [6.293, 9.386, 12.206], [0.649, 3.451, 6.068], [0.347, 5.81, 5.358], [7.006, 10.093, 9.717], [4.195, 2.248, 6.258], [9.213, 5.822, 5.673], [9.158, 5.789, 7.3], [6.225, 2.949, 11.672], [9.852, 1.128, 5.825], [5.08, 5.79, 10.852], [1.266, 2.118, 11.809], [8.248, 0.815, 5.997], [3.086, 7.684, 8.012], [8.273, 8.459, 5.978], [10.147, 2.132, 8.1], [3.537, 5.379, 10.974], [4.436, 3.294, 9.288], [3.798, 1.894, 8.817], [8.854, 1.773, 11.99], [2.641, 8.773, 12.044], [5.875, 7.929, 10.019], [9.042, 1.082, 22.582], [5.118, 9.918, 23.283], [10.169, 10.132, 15.814], [3.845, 2.776, 24.481], [5.318, 6.239, 22.97], [4.239, 10.293, 19.17], [9.385, 7.981, 22.127], [0.421, 3.924, 19.455], [0.976, 6.691, 20.866], [8.42, 4.105, 17.13], [9.139, 0.221, 18.092], [2.738, 7.802, 24.227], [6.072, 2.493, 15.917], [0.95, 4.452, 22.788], [5.212, 2.706, 22.94], [7.672, 1.039, 24.118], [0.28, 6.448, 22.77], [9.119, 8.984, 11.436], [4.671, 6.233, 20.635], [2.869, 9.447, 17.943], [2.498, 4.455, 24.09], [3.299, 9.756, 24.676], [8.798, 3.981, 22.311], [7.193, 6.594, 21.924], [-0.12, 2.65, 23.047], [9.111, 1.347, 19.914], [5.917, 8.187, 23.772], [6.766, 6.026, 24.468], [3.704, 4.359, 22.445], [6.232, 4.424, 22.563], [10.399, 2.336, 15.819], [8.632, 9.56, 24.081], [1.044, 8.397, 23.318], [6.631, 3.5, 17.803], [10.255, 2.288, 18.473], [0.286, 8.178, 15.817], [7.669, 4.855, 20.85], [7.893, 7.661, 23.642], [6.0, 0.284, 14.481], [9.041, 2.709, 24.6], [10.25, 10.068, 20.537], [1.367, 2.785, 24.652], [1.468, 6.21, 24.531], [1.022, 0.793, 23.112], [7.136, 5.414, 18.999], [7.646, 9.059, 18.486], [10.273, 8.104, 13.824], [2.341, 8.979, 19.973], [10.129, 9.889, 22.519], [3.772, 7.829, 22.569], [5.633, 6.513, 14.537], [4.004, 4.311, 20.36], [6.056, 0.096, 24.858], [4.246, 8.263, 20.334], [9.137, 7.798, 18.907], [-0.042, 2.524, 20.939], [5.36, 9.582, 21.299], [0.468, 8.263, 19.812], [8.932, 5.898, 18.038], [6.1, 8.162, 19.241], [7.804, 4.352, 23.966], [3.777, 7.734, 18.214], [6.335, 0.978, 22.554], [9.44, 5.22, 20.007], [2.3, 3.95, 19.675], [6.566, 2.791, 24.448], [9.196, 6.085, 23.978], [3.722, 0.98, 22.604], [3.923, 6.067, 24.489], [5.632, 0.792, 20.146], [2.597, 1.175, 24.251], [5.012, 2.612, 20.826], [8.149, 0.623, 12.898], [8.034, 5.125, 14.572], [6.092, 5.057, 16.509], [1.676, 7.322, 13.11], [0.988, 8.515, 17.817], [5.43, 6.394, 18.046], [9.064, 7.604, 12.371], [5.797, 1.429, 12.111], [7.87, 7.887, 14.129], [0.246, 4.961, 17.727], [9.582, 6.591, 16.154], [2.034, 7.923, 15.174], [5.748, 0.675, 16.292], [4.916, 4.274, 18.609], [7.654, 2.865, 19.822], [10.341, 1.923, 12.616], [5.977, 1.468, 18.11], [3.329, 4.161, 14.845], [7.484, 10.496, 19.948], [0.986, 5.152, 14.13], [7.278, 7.282, 16.99], [0.001, 0.986, 16.937], [10.019, 4.483, 15.579], [5.356, 4.218, 14.665], [4.138, 0.032, 16.509], [7.251, 6.61, 15.176]]}, "notes_on_the_results": {"known_limit": "Where our DFT code holds a lanthanide's 4f shell in the core, it uses pslibrary's PAW files with an added f projector. That projector was set by agreement with VASP, so a repeat in VASP isn't wholly independent. "}, "run_times": ["melt and quench of 2 cells with the learned potential PET-MAD, 64 runs (170 atoms): 2,460 to 6,256 s each on 4 vCPUs (AMD EPYC, Intel Xeon).", "r²SCAN relaxation in our DFT code, 127 runs (170 atoms): 142 to 1,276 s each on 16 vCPUs (AMD EPYC, Intel Xeon).", "HSE06 single point in our DFT code, 4 runs (170 atoms): 620 to 1,234 s each on 16 vCPUs (AMD EPYC, Intel Xeon)."]}